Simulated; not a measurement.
{"series": "Knocking N, kicked with any ligands of its own, off bare cubic TaN(100), along the normal, after a modification (N replaced by O)", "what_changes": "the coverage, and with it the site", "about": "These values are gathered from the members' own records, and the series may have further members that aren't given here. A pair of members is compared in the methods that have both. The methods disagree on it if two put it in opposite orders, each by more than any stated margin, and it's otherwise too close to tell if one is within that margin. Signs are counted likewise. A percentage is null where the mean size is within the margin. Agreement between methods doesn't show that they're right.", "quantities": [{"quantity": "the least kick that takes it off, in eV", "methods_and_checks": ["Molecular dynamics in r²SCAN in VASP, on few k-points, with each threshold found to within 3%. Where surfaces are compared, each has one site, chosen for its few bonds to the host, and beside a foreign atom if any is. It needn't be the easiest site. A group's atoms all get the same velocity, and the threshold for a recoil of just one of them could be quite different. A sample was searched again in other functionals. Three thresholds in r²SCAN were checked against electron-beam damage. A threshold's largest part is the energy to free an atom, which was checked by 24 elements' cohesive energies, without zero-point or spin–orbit terms. In r²SCAN those are a mean of 0.36 eV (6%) off, and the differences between elements 0.51 eV (25%), of which 94% have the right sign. The three thresholds meet the marks that were set beforehand, and those differences miss theirs, of 20%. Neither check has a surface of this sort, so it's unchecked."], "members": [{"member": "none: N from atom 57, with 5 bonds to Ta", "note": "Its own record lists doubts.", "r²SCAN": 7.78}, {"member": "4 in the cell, or 5.2 per nm²: N from atom 41, with 4 bonds to Ta", "note": "It probably has to squeeze past another atom. After a weaker kick it comes back while moving fast sideways, and might then bounce off. Its own record lists doubts.", "r²SCAN": 10.9}]}, {"quantity": "the frozen removal energy, in eV", "methods_and_checks": ["In VASP, on few k-points. The energy to take the kicked atoms far away with every atom frozen, theirs and the slab's, as single points on the r²SCAN structure. The slab and the free atoms are each neutral, and each the lowest that a few starting spins led to. The other methods start from r²SCAN's electronic states, and only rVV10 has long-range dispersion. Nothing relaxes, so it's more than a desorption energy. It can't be measured."], "members": [{"member": "none: N from atom 57, with 5 bonds to Ta", "note": "Its own record lists doubts.", "r²SCAN": 7.42, "r²SCAN+rVV10": 7.56, "PBEsol": 8.16, "RPBE": 7.07}, {"member": "4 in the cell, or 5.2 per nm²: N from atom 41, with 4 bonds to Ta", "note": "Its own record lists doubts.", "r²SCAN": 8.66, "r²SCAN+rVV10": 8.8, "PBEsol": 9.3, "RPBE": 8.09}], "agreement": {"margin": 0.1, "all methods": {"on_each_member's_sign": {"agree": 2, "disagree": 0}, "on_each_pair's_order": {"agree": 1, "disagree": 0}}, "r²SCAN+rVV10 against r²SCAN": {"on_each_member's_sign": {"agree": 2, "disagree": 0}, "on_each_pair's_order": {"agree": 1, "disagree": 0}, "mean_difference": 0.14, "mean_absolute_difference_as_percent_of_the_mean_size": 1.7, "mean_absolute_difference_in_changes_between_members_as_percent_of_their_mean_size": 0.0}, "PBEsol against r²SCAN": {"on_each_member's_sign": {"agree": 2, "disagree": 0}, "on_each_pair's_order": {"agree": 1, "disagree": 0}, "mean_difference": 0.69, "mean_absolute_difference_as_percent_of_the_mean_size": 8.6, "mean_absolute_difference_in_changes_between_members_as_percent_of_their_mean_size": 8.1}, "RPBE against r²SCAN": {"on_each_member's_sign": {"agree": 2, "disagree": 0}, "on_each_pair's_order": {"agree": 1, "disagree": 0}, "mean_difference": -0.46, "mean_absolute_difference_as_percent_of_the_mean_size": 5.7, "mean_absolute_difference_in_changes_between_members_as_percent_of_their_mean_size": 17.7}}}]}